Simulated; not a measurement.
{"formula": "KPO3", "space_group": "P2_1/c", "property": "electric field gradients and quadrupole couplings", "method": {"name": "r²SCAN", "program": "dft", "known_error": "In our tests on 74 crystals, 83 quadrupole couplings of various elements lay typically 10% from the measured ones, and within 25% four times in five, though small ones can be far off."}, "notes": ["The gradients are for atoms at rest. Vzz is the tensor's principal value of largest size. A coupling is the size of eQVzz/h, for the isotope's tabulated quadrupole moment Q (Stone, IAEA, INDC(NDS)-0833, 2021). A site's number counts its element's sites in the structure's order.", "The remaining notes are on the crystal's structure and ground state.", "The gap in r²SCAN is typically 20 to 30% too narrow, by our tests."], "caution": "Some of these results are doubtful; see the notes after them.", "structure": {"cell": {"a": 11.297, "b": 4.558, "c": 14.083, "beta": 116.81}, "sites": [["K", "4e", 0.0663, 0.2099, 0.3599], ["K", "4e", 0.3942, 0.7384, 0.0657], ["P", "4e", 0.2153, 0.1886, 0.1629], ["P", "4e", 0.3117, 0.6863, 0.3088], ["O", "4e", 0.0818, 0.212, 0.1585], ["O", "4e", 0.1997, 0.7072, 0.3369], ["O", "4e", 0.2367, 0.2395, 0.569], ["O", "4e", 0.2757, 0.6373, 0.6991], ["O", "4e", 0.3228, 0.1368, 0.767], ["O", "4e", 0.4477, 0.7401, 0.8908]], "relaxed_in": "r²SCAN", "starting_structure": "a calculated one from the Materials Project"}, "values": {"sites": {"K1": {"Vzz_1e21_V_per_m2": -1.25, "asymmetry": 0.91, "Vzz_axis": "at 76° to its shortest bond (to O)", "isotope": "39K", "quadrupole_coupling_size_MHz": 1.82, "highest_NQR_line_MHz": 1.03}, "K2": {"Vzz_1e21_V_per_m2": 1.67, "asymmetry": 0.31, "Vzz_axis": "towards a neighbouring O", "isotope": "39K", "quadrupole_coupling_size_MHz": 2.43, "highest_NQR_line_MHz": 1.23}, "P1": {"Vzz_1e21_V_per_m2": -8.77, "asymmetry": 0.51}, "P2": {"Vzz_1e21_V_per_m2": -8.11, "asymmetry": 0.56}, "O1": {"Vzz_1e21_V_per_m2": 7.55, "asymmetry": 0.21, "isotope": "17O", "quadrupole_coupling_size_MHz": 4.67, "highest_NQR_line_MHz": 1.39}, "O2": {"Vzz_1e21_V_per_m2": 7.46, "asymmetry": 0.18, "isotope": "17O", "quadrupole_coupling_size_MHz": 4.62, "highest_NQR_line_MHz": 1.38}, "O3": {"Vzz_1e21_V_per_m2": 7.82, "asymmetry": 0.23, "isotope": "17O", "quadrupole_coupling_size_MHz": 4.84, "highest_NQR_line_MHz": 1.44}, "O4": {"Vzz_1e21_V_per_m2": 12.7, "asymmetry": 0.48, "isotope": "17O", "quadrupole_coupling_size_MHz": 7.85, "highest_NQR_line_MHz": 2.26}, "O5": {"Vzz_1e21_V_per_m2": 12.5, "asymmetry": 0.53, "isotope": "17O", "quadrupole_coupling_size_MHz": 7.73, "highest_NQR_line_MHz": 2.21}, "O6": {"Vzz_1e21_V_per_m2": 7.59, "asymmetry": 0.23, "isotope": "17O", "quadrupole_coupling_size_MHz": 4.7, "highest_NQR_line_MHz": 1.4}}}, "ground_state": {"method": "r²SCAN", "program": "dft", "energy_above_hull_meV_per_atom": 0, "magnetic_order": "none"}, "notes_on_the_results": {"notes": ["Where the asymmetry is near 1, Vzz's sign and axis say little."]}, "run_times": {"this_property": ["r²SCAN single point with electric field gradients (40 atoms, 60 k-points): 15 s on 16 vCPUs (AMD EPYC)."]}}